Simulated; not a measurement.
{"formula": "Cr3Ir7", "space_group": "C2/m", "property": "magnetic ground state among collinear orders", "method": {"name": "r²SCAN", "program": "dft", "known_error": "On metals of V to Ni other than oxides and halides in our tests, it told rightly whether a magnet has a net moment or is an antiferromagnet in 82 of 96, made strong magnets' net moments 14% too large on average, and gave moments to 13 of 22 that have no magnetic order. Its competing phases and elements may have used one too. Put on one zero, their energies agreed within 0.13 meV per atom in nine of ten, but about one magnetic run in fifty ended in another state."}, "notes": ["The moments are spins alone, and a site's is that within a sphere whose radius is about 0.4 of its atom's shortest bond.", "A label such as Cr1 counts that element's sites, in the structure's order.", "The values with spin–orbit coupling rest on a further run, with no atom moved and the spins started along c. All the others leave it out.", "r²SCAN puts the magnetic metals Cr, Fe and Co too low in energy beside many of their compounds, so one that has been made can seem unstable, most of all where that element is among its competing phases.", "r²SCAN can give a metal moments that are too large, or that the real one lacks, and can choose the wrong order."], "caution": "Some of these results are doubtful; see the notes after them.", "structure": {"cell": {"a": 13.75, "b": 3.814, "c": 5.376, "beta": 101.77}, "sites": [["Cr", "2a", 0, 0, 0], ["Cr", "4i", 0.196, 0, 0.6021], ["Ir", "2c", 0, 0, 0.5], ["Ir", "4i", 0.2015, 0, 0.1051], ["Ir", "4i", 0.3986, 0, 0.6985], ["Ir", "4i", 0.4002, 0, 0.1991]], "relaxed_in": "r²SCAN", "starting_structure": "a calculated one from the Alexandria database"}, "values": {"magnetic_order": "antiferromagnetic", "kind_of_order_is_decided_in_this_method": true, "net_moment_μB_per_formula_unit": 0.0, "site_moments_μB": {"Cr1": [2.54, -2.54], "Cr2": [2.52, -2.52], "Ir1": [0.29, -0.29], "Ir2": [0.06, -0.06], "Ir3": [0.23, -0.23], "Ir4": [0.37, -0.37]}, "with_spin_orbit": {"sizes_of_spin_moments_μB": {"Cr": 2.52, "Ir": {"from": 0.07, "to": 0.36}}}, "without_it_on_the_same_k_points": {"sizes_of_spin_moments_μB": {"Cr": 2.53, "Ir": {"from": 0.07, "to": 0.36}}}, "list_of_orders": [{"order": "the ground state's order (spins opposed in all of the Cr2–Cr2 pairs at 2.81 Å, none of the Cr1–Cr2 pairs at 3.76 Å and all of the Cr2–Cr2 pairs at 4.61 Å)", "energy_meV_per_magnetic_atom": -79}, {"order": "parallel spins", "energy_meV_per_magnetic_atom": 0}, {"order": "spins opposed in half of the Cr2–Cr2 pairs at 2.81 Å, all of the Cr1–Cr2 pairs at 3.76 Å and half of the Cr2–Cr2 pairs at 4.61 Å", "energy_meV_per_magnetic_atom": 16.2}]}, "ground_state": {"method": "r²SCAN", "program": "dft", "energy_above_hull_meV_per_atom": 9}, "notes_on_the_results": {"notes": ["By their coarse meshes of k-points, the list's energies can be several meV off.", "Spins are opposed in all of the Cr2–Cr2 pairs at 2.78 Å and in none of the Cr1–Cr2 pairs at 3.77 Å. The spins form alternating (010) layers, 1.9 Å apart.", "This is the lowest state found from 15 collinear starts. The list's distances and energies, per Cr, are from rougher runs with fewer k-points, on the structure relaxed from parallel spins. With the two compared states relaxed and with the full k-points, this state lies 86 meV per Cr below parallel spins. The list leaves out further states, from +38 up."]}}